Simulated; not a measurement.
{"formula": "Cd(BrO3)2·2H2O", "space_group": "P2_12_12_1", "property": "effective masses", "method": {"name": "r²SCAN+rVV10 without spin–orbit coupling or phonons, as the bare bands' conductivity masses, averaged over each edge's carriers at 300 K", "program": "The DFT code and BoltzTraP2 26.3.1", "known_error": "We have no test on bands as narrow as its holes', whose masses depend strongly on the functional, and whose real carriers often hop as small polarons, while in our tests the electrons' masses of 12 semiconductors were 8% off HSE06's."}, "notes": ["A carrier's mass is the harmonic mean over directions.", "The distance to the next band is the least at one k-point, among the states within 0.1 eV of the edge.", "A density-of-states mass gives the effective density of states at 300 K, and can lie under the conductivity mass where a band isn't parabolic.", "Values are capped at 50 mₑ. A heavier mass is only rough, and the interpolation's noise can make it far too light.", "Coordinates of k are in the reciprocal axes of the conventional cell.", "The remaining notes are on the crystal's structure and ground state.", "The gap in r²SCAN+rVV10 is typically 20 to 30% too narrow, by our tests."], "caution": "Some of these results are doubtful; see the notes after them.", "values": {"electron_mass_mₑ": 2.7, "electron_masses_by_direction_mₑ": {"along a": 1.4, "along b": 2.6, "along c": "over 50"}, "electron_density_of_states_mass_mₑ": 5.1, "effective_density_of_conduction_states_at_300_K_per_cm3": 2.9e+20, "conduction_bottom_at": "near k = (0, 0.44, 0)", "distance_to_the_next_conduction_band_eV": 0.0, "hole_mass_mₑ": 25, "hole_masses_by_direction_mₑ": {"along a": 24, "along c": 24, "along b": 27}, "hole_density_of_states_mass_mₑ": 16, "effective_density_of_valence_states_at_300_K_per_cm3": 1.7e+21, "valence_top_at": "Γ", "distance_to_the_next_valence_band_eV": 0.0}, "structure": {"cell": {"a": 6.038, "b": 9.138, "c": 12.322}, "sites": [["Cd", "4a", 0.0626, 0.0785, 0.283], ["H", "4a", 0.1451, 0.4735, 0.6155], ["H", "4a", 0.1391, 0.9154, 0.0999], ["H", "4a", 0.2407, 0.9346, 0.5803], ["H", "4a", 0.3025, 0.5911, 0.5746], ["Br", "4a", 0.1737, 0.6499, 0.8848], ["Br", "4a", 0.2043, 0.2114, 0.8863], ["O", "4a", 0.0756, 0.7883, 0.3034], ["O", "4a", 0.1099, 0.7566, 0.7798], ["O", "4a", 0.0882, 0.2701, 0.4236], ["O", "4a", 0.19, 0.7646, 0.51], ["O", "4a", 0.1539, 0.0312, 0.8859], ["O", "4a", 0.2454, 0.5086, 0.3313], ["O", "4a", 0.2981, 0.4864, 0.5913], ["O", "4a", 0.2414, -0.0144, 0.1327]], "relaxed_in": "r²SCAN+rVV10", "starting_structure": "a calculated one from the Materials Project"}, "ground_state": {"method": "r²SCAN+rVV10", "program": "dft", "energy_above_hull_meV_per_atom": 99, "magnetic_order": "none"}, "notes_on_the_results": {"notes": ["Electrons, whose edge lies at a point near k = (0, 0.44, 0): 1.40 mₑ along a, 2.62 along b and 54 along c, with a harmonic mean of 2.69. Their density-of-states mass, with all bands and valleys, is 5.10 mₑ. At the edge's own wavevector, the next band lies 0.01 eV higher. Among the states within 0.1 eV of the edge, that vertical distance falls to zero.", "With spin–orbit coupling the valence top is at a point near k = (0.08, 0, 0.17), so the holes' masses may differ from these.", "The remaining notes are on the crystal's structure and ground state.", "The crystal's relaxation moved far from the starting structure."]}, "run_times": {"this_property": ["r²SCAN+rVV10 single point with band energies, 6 runs (60 atoms, 16 k-points): from 20 s (bands at 2 k-points) to 5.5 min (bands at 320 k-points) on 16 vCPUs (AMD EPYC), summing to 13 min.", "BoltzTraP2, band interpolation and Boltzmann transport (60 atoms, 23 bands, 241 irreducible k-points): 8 s on 4 vCPUs (AMD EPYC).", "Together these used 3.5 vCPU-hours."]}}